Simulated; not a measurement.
{"film": "amorphous In–Ga oxide (In:Ga = 1:1)", "defect": "two H in an oxygen vacancy", "series": "Pairs of H in oxygen vacancies in amorphous In–Ga oxide (In:Ga = 1:1), from site to site", "method": "Plane-wave PAW DFT in our DFT code, at the one k-point (¼, ¼, ¼) and at the film's own fixed lattice. r²SCAN found the structures, with the middle of a smooth cutoff at 330 eV in the searches and then at 540 eV. HSE06, DD-PBE0 and HISS are single points at those structures, at 510 eV. DD-PBE0 has 1/ε∞ = 0.275 of exact exchange, by the film's calculated ε∞, and HISS is a double range-separated hybrid. An even number of electrons was relaxed without spin, and then tested for a lower magnetic state in r²SCAN, but in the hybrids only at saddles with a narrow gap. \"HSE06, relaxed\" is no single point, but has each structure converged again in HSE06. At each charge DFT relaxed starting structures about the site, and for a full shell that stayed there a learned potential proposed more. The lowest form at the site was taken, which needn't be the lowest in the cell. Where hops were searched, it then settled, step by step, into any lower minimum that it reaches with its electrons kept, either over less than 0.2 eV or, if that minimum is no hop away, by a way no higher than its lowest hop. Values are for the settled form unless they say otherwise. At charge 0 only forms with both H on metals were searched, and others may lie lower. At +2, which was searched less widely, the pair is H₂, or one H on metal with a hydroxyl near it. A formation energy has the Fermi level at the conduction edge, counts O from ½O₂ and H from ½H₂ at rest, and has Kumagai and Oba's correction for a charge's images. A level (q/q′) is the Fermi level at which those charges tie. Levels are counted from the same method's conduction edge in the perfect cell, with its atoms at rest, so a negative one is in the gap and a positive one in the band. That edge is at Γ, from a 2×2×2 mesh. Electrons that spread over more than a quarter of the atoms are the band's, and give no value. Atoms' shares and charges, lengths and harmonic wavenumbers are r²SCAN's. A free energy adds the ideal gas and three modes for each atom that comes or goes, and no other change in the film's vibrations or edges. To see whether the glass itself had relaxed, each full shell's form was undone, with any missing O put back in the best of up to 25 holes. A form one hop away wasn't, and may include such a gain. It's the end of one of the lowest few hops, and others may end lower. In, Ga and Zn count as bonded to O within 2.65, 2.35 and 2.5 Å, and to H within 2.45, 2.2 and 2.25. A bond to O is broken or made if it passes that by 0.15 Å on both sides. Coordinates are in Å from the O, the vacant site, the H or the middle of two H.", "film's_making": "The film is modelled by 8 cubic, periodic and stoichiometric cells of 180 atoms, with no surface and no hydrogen of their own. A learned potential cooled each from a melt, at 10 K/ps from 1,900 to 700 K, at no pressure. r²SCAN relaxed the cells to zero pressure, though a cube keeps a shear stress of about 1 GPa, and aged them: it put a vacancy (neutral, and +2) or a proton at each O, or a hydride beside each metal atom, relaxed, undid that and relaxed again, and kept any form that was over 0.04 eV lower with no O–O or metal–metal bond. A wider search can still find lower ones. A sputtered or ALD film isn't made so, and its structure may differ.", "known_errors": "At 34 sites r²SCAN's search was repeated with twice the effort and another seed. Of their 60 forms, 49 kept their energy within 0.05 eV. Seven came out lower, by up to 0.4 eV (about 30% of r²SCAN's gap), and four higher, by up to 0.75. Forms in five compositions were relaxed again in cells eight times as large, in r²SCAN at the lower cutoff and with no new search. Some bare vacancies then gave their electrons to the band, and fell by 0.4 to 1.5 eV (30% of r²SCAN's gap or more), so the small cell can hold forms that a film wouldn't. They were all three neutral ones whose filled level lay within 0.3 eV of the conduction edge, three of 13 from there to 0.7, and seven of nine at +1 within 0.6, but none of 13 deeper forms. With electrons kept at the defect, 39 levels moved by 0.05 eV (root mean square; 4% of that gap), and 81 formation energies by 0.06, but 20 others, in which more than five atoms move over 0.5 Å, by 0.18 (15%). At the same structures, 16 r²SCAN levels differed in VASP by 0.04 eV, and 40 formation energies by 0.07 (root mean squares; 3 and 5% of the gap). From each method's conduction edge, 29 levels lay on average 0.57 eV higher in r²SCAN than in the RPA with G₀W₀'s edge, and 0.40 higher in HSE06 (19 and 14% of G₀W₀'s gap). DD-PBE0's and HISS's differed from the RPA's by 2 and 5% of it (root mean squares), though their gaps are 17% wider.", "lab_check": "We found no measured thermodynamic level or formation energy of this defect in an amorphous film, so those and their trends with composition are unchecked. HSE06's gap of amorphous InGaZnO₄ is 21% under measured ones, and DD-PBE0's and HISS's are 8 to 9% over.", "cell": {"atoms": "In36 Ga36 O108", "side_Å": 13.21, "film's_density_g/cm³": 6.02}, "site": "cell 5, site 122 (In2Ga2), an O that was chosen at random, apart from its cell's others", "that_O_in_the_perfect_film": {"its_metals_(and_how_many_O_each_has)": "Ga at 1.98 Å (5 O), Ga at 2.04 Å (5 O), In at 2.16 Å (5 O), In at 2.54 Å (5 O)", "Bader_charge_e": -1.31, "electron's_potential_energy_over_the_mean_at_O_eV": -0.16, "atoms_within_3.5_Å_xyz": "O 0.00 0.00 0.00; Ga 0.22 -1.17 -1.58; Ga -1.18 1.40 -0.90; In 1.94 0.47 0.80; In -1.78 0.11 1.81; O -1.07 -0.03 -2.31; O 0.76 -2.75 -0.50; O -0.48 2.89 0.08; O -2.58 1.34 0.38; O 1.85 -0.63 -2.32; O 2.39 1.79 -0.79; O -0.56 1.54 2.64; O -1.45 -1.84 2.23; O 1.83 -0.24 2.87; O 3.19 -1.26 0.39; In -0.83 -3.24 0.86"}, "cell's_gap_eV": {"r²SCAN": 1.53, "HSE06": 2.55, "DD-PBE0": 3.49, "HISS": 3.51, "HSE06, relaxed": 2.64}, "calculated_static_permittivity_in_the_correction": 12.9, "charges": [{"charge": "+2", "starting_structures": "31, of which 1 went to another place or bonding", "hydrogen_is": "one H on metal and a hydroxyl", "hydrogen": [{"nearest_O_Å": 2.522, "its_metals": "Ga at 1.67 Å (4 O), In at 2.22 Å (4 O)", "other_H_Å": 2.629, "Bader_charge_e": -0.45}, {"nearest_O_Å": 0.978, "next_O_Å": 1.93, "between_those_O_Å": 2.82, "nearest_O's_metals": "Ga at 2.12 Å (4 O), In at 2.15 Å (6 O), In at 2.24 Å (6 O)", "other_H_Å": 2.629, "Bader_charge_e": 0.61}], "from_the_chosen_site_Å": 1.86, "film's_change": {"furthest_move": "O by 0.79 Å", "move_over_0.5_Å": "2 O and 1 In", "bonds_broken": "1 In–O and 1 Ga–O", "bonds_made": "2 In–O and 1 Ga–O"}, "atoms_within_3.5_Å_xyz": "H -0.15 -1.29 -0.23; H 0.15 1.29 0.23; O -0.82 1.16 0.16; Ga -1.42 -0.52 -1.00; O 2.08 -0.09 -0.98; In 1.90 -1.44 0.60; O -0.84 -0.30 2.51; O -2.82 -0.49 0.22; O 1.67 2.33 0.79; O 0.68 2.11 -2.01; In -1.63 1.57 2.21; O -2.20 0.66 -2.20; In -1.29 2.56 -1.40; O -1.28 -2.03 -2.36; In -2.37 -1.56 1.90; O 3.05 0.12 1.59; In 2.61 2.00 -1.05; Ga 2.12 -0.63 -2.70", "H's_wavenumbers_cm⁻¹": [3497, 1381, 966, 910, 862, 686], "formation_energy_eV": {"r²SCAN": 2.5, "HSE06": 2.63, "DD-PBE0": 3.43, "HISS": 3.49, "HSE06, relaxed": 2.7}, "of_which_the_images'_correction_in_r²SCAN_eV": 0.36, "to_add_for_a_free_energy_eV": {"for its O, against 0.2 bar of O₂": {"100 °C": -0.38}, "for its H, against 0.05 bar of H₂": {"100 °C": 0.75}, "note": "Those two gases can't be in equilibrium together. In H₂, water sets a far lower potential for O, which wasn't calculated."}}, {"charge": "+1", "starting_structures": "2, of which 2 gave electrons to the conduction band", "no_form": "r²SCAN found none here, and the hybrids weren't tried."}, {"charge": "0", "starting_structures": "39", "hydrogen_is": "two H on metals", "hydrogen": [{"nearest_O_Å": 2.508, "its_metals": "In at 1.80 Å (4 O), Ga at 1.92 Å (4 O)", "other_H_Å": 2.051, "Bader_charge_e": -0.44}, {"nearest_O_Å": 2.348, "its_metals": "Ga at 1.65 Å (4 O), In at 1.94 Å (5 O)", "other_H_Å": 2.051, "Bader_charge_e": -0.46}], "from_the_chosen_site_Å": 0.37, "film's_change": {"furthest_move": "O by 0.61 Å", "move_over_0.5_Å": "2 O and 1 In", "bonds_broken": "1 In–O", "bonds_made": "1 In–O and 1 Ga–O"}, "H's_wavenumbers_cm⁻¹": [1543, 1507, 1307, 844, 687, 577], "formation_energy_eV": {"r²SCAN": 4.41, "HSE06": 4.3, "DD-PBE0": 4.33, "HISS": 4.65, "HSE06, relaxed": 4.29}, "to_add_for_a_free_energy_eV": {"for its O, against 0.2 bar of O₂": {"100 °C": -0.38}, "for its H, against 0.05 bar of H₂": {"100 °C": 0.63}, "note": "Those two gases can't be in equilibrium together. In H₂, water sets a far lower potential for O, which wasn't calculated."}}], "level_(+2/0)_from_the_conduction_edge_eV": {"r²SCAN": 0.96, "HSE06": 0.83, "DD-PBE0": 0.45, "HISS": 0.58, "HSE06, relaxed": 0.79}, "stable_charge_at_the_conduction_edge,_before_any_hop": {"r²SCAN": "+2", "HSE06": "+2", "DD-PBE0": "+2", "HISS": "+2", "HSE06, relaxed": "+2"}, "those_methods_agree_on_it": true, "formation_energy_of_this_site's_vacancy_with_no_H,_before_any_settling_elsewhere,_by_charge_eV": {"+2": {"r²SCAN": 4.12, "HSE06": 4.31, "DD-PBE0": 5.15, "HISS": 5.41, "HSE06, relaxed": 4.38}, "0": {"r²SCAN": 4.23, "HSE06": 4.12, "DD-PBE0": 4.23, "HISS": 4.83, "HSE06, relaxed": 4.08}}, "energy_of_filling_it_from_H₂,_for_each_H,_with_electrons_at_the_conduction_edge_eV": {"from charge 0 to 0": {"r²SCAN": 0.09, "HSE06": 0.09, "DD-PBE0": 0.05, "HISS": -0.09, "HSE06, relaxed": 0.1}, "from charge +2 to 0": {"r²SCAN": 0.14, "HSE06": 0.0, "DD-PBE0": -0.41, "HISS": -0.38, "HSE06, relaxed": -0.05}}, "note_on_the_runs": "A run of rough relaxations has up to four, with the time of all and the steps of the longest.", "run_times": ["rough r²SCAN relaxations of a search, in our DFT code, 23 runs (180 to 181 atoms): 52 to 593 s each on 8 vCPUs (AMD EPYC, Intel Xeon).", "relaxations with a learned potential, and not DFT, 2 runs (181 atoms): 5 to 6 s each on one shared H100.", "r²SCAN relaxation and single point, in our DFT code, 5 runs (180 to 181 atoms): 264 to 350 s each on 8 vCPUs (AMD EPYC).", "single points in HSE06, DD-PBE0, HISS, with the search for lower states, in our DFT code, 3 runs (180 to 181 atoms): 41 to 58 s each on one H200.", "HSE06 relaxation and single point, in our DFT code, 3 runs (180 to 181 atoms): 28 to 35 s each on one H200.", "r²SCAN force constants by finite differences, in our DFT code, 3 runs (180 to 181 atoms): 284 to 795 s each on 8 vCPUs (AMD EPYC).", "the molecule O₂ in each method, in our DFT code (2 atoms): 256 s on 8 vCPUs (AMD EPYC).", "the molecule H₂ in each method, in our DFT code (2 atoms): 149 s on 8 vCPUs (AMD EPYC).", "single points in r²SCAN, HSE06, DD-PBE0, HISS, with the search for lower states, in our DFT code (180 atoms): 144 s on one H200.", "single points in HSE06, with the search for lower states, in our DFT code (180 atoms): 40 s on one H200."]}